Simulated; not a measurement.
{"formula": "Sc8Ru2Pd", "space_group": "Imm2", "property": "electric field gradients and quadrupole couplings", "method": {"name": "r²SCAN", "program": "our DFT code", "known_error": "In our tests on 74 crystals, 83 quadrupole couplings of various elements lay typically 10% from the measured ones, and within 25% four times in five, though small ones can be far off."}, "notes": ["The gradients are for atoms at rest. Vzz is the tensor's principal value of largest size. A coupling is the size of eQVzz/h, for the isotope's tabulated quadrupole moment Q (Stone, IAEA, INDC(NDS)-0833, 2021). A site's number counts its element's sites in the structure's order.", "The gradient at Pd is what is left of large parts that cancel. In our repeats of gradients over 0.3 × 10²¹ V/m² that passed our other checks, our DFT code's and VASP's sizes differed by over a quarter at 3 of 36 sites of Pd and 12 of 55 of Pt."], "caution": "Some of these results are doubtful; see the notes after them.", "structure": {"cell": {"a": 4.803, "b": 14.577, "c": 6.397}, "sites": [["Sc", "2a", 0, 0, 0], ["Sc", "2b", 0, 0.5, 0.2024], ["Sc", "4d", 0, 0.1587, 0.6225], ["Sc", "4d", 0, 0.2099, 0.0899], ["Sc", "4d", 0, 0.3893, 0.7703], ["Ru", "4d", 0, 0.3296, 0.393], ["Pd", "2a", 0, 0, 0.4078]], "relaxed_in": "r²SCAN", "starting_structure": "a calculated one from the Alexandria database"}, "values": {"sites": {"Sc1": {"Vzz_1e21_V_per_m2": 2.01, "asymmetry": 0.38, "Vzz_axis": "along a", "isotope": "45Sc", "quadrupole_coupling_size_MHz": 10.7, "highest_NQR_line_MHz": 2.26}, "Sc2": {"Vzz_1e21_V_per_m2": -2.35, "asymmetry": 0.08, "Vzz_axis": "along b", "isotope": "45Sc", "quadrupole_coupling_size_MHz": 12.5, "highest_NQR_line_MHz": 2.67}, "Sc3": {"Vzz_1e21_V_per_m2": 1.88, "asymmetry": 0.66, "Vzz_axis": "along a", "isotope": "45Sc", "quadrupole_coupling_size_MHz": 10.0, "highest_NQR_line_MHz": 2.04}, "Sc4": {"Vzz_1e21_V_per_m2": 3.67, "asymmetry": 0.09, "Vzz_axis": "at 71° to its shortest bond (to Ru)", "isotope": "45Sc", "quadrupole_coupling_size_MHz": 19.5, "highest_NQR_line_MHz": 4.18}, "Sc5": {"Vzz_1e21_V_per_m2": 2.02, "asymmetry": 0.4, "Vzz_axis": "at 66° to its shortest bond (to Ru)", "isotope": "45Sc", "quadrupole_coupling_size_MHz": 10.8, "highest_NQR_line_MHz": 2.27}, "Ru": {"Vzz_1e21_V_per_m2": 10.6, "asymmetry": 0.23, "isotope": "101Ru", "quadrupole_coupling_size_MHz": 118, "highest_NQR_line_MHz": 35.0}, "Pd": {"Vzz_1e21_V_per_m2": -6.42, "asymmetry": 0.63, "isotope": "105Pd", "quadrupole_coupling_size_MHz": 102, "highest_NQR_line_MHz": 28.8}}}, "ground_state": {"method": "r²SCAN", "program": "our DFT code", "energy_above_hull_meV_per_atom": 30, "magnetic_order": "none"}, "notes_on_the_results": {"notes": ["At Ru and Pd, a coarser mesh of k-points may change the gradient by up to a quarter, or by 0.04 × 10²¹ V/m² where it is small."]}, "run_times": {"this_property": ["Our DFT code, r²SCAN single point with electric field gradients (11 atoms, 1,024 k-points): 26 s on 16 vCPUs (AMD EPYC).", "Our DFT code, r²SCAN single point with electric field gradients (11 atoms, 384 k-points): 48 s on 4 vCPUs (AMD EPYC).", "Together these used 10 vCPU-minutes."]}}